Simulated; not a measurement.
{"formula": "Er2Cu(SO4)2(TeO3)2", "space_group": "P-1", "property": "band gap and magnetic moments under pressure", "method": {"name": "r²SCAN, from cells of slightly less and more volume with the shape and atoms relaxed, at 0 K", "program": "our DFT code", "known_error": "In our tests of r²SCAN on nine mostly stiff crystals without moments, the gap's dE/d ln V was on average 1.0 eV from the measured one and its dE/dP 7 meV per GPa, though a soft crystal's error per GPa can be many times that, and those tests say nothing of a magnet's slopes; none of those tests used our PAW files with 4f in the core."}, "notes": ["With 4f held in the core, the band edges are those of the other electrons, and the real crystal may have a 4f level between them.", "The slopes leave out spin–orbit coupling, which can change them.", "The remaining notes are on the crystal's structure and ground state.", "Er is calculated as trivalent, with its 4f electrons held in the core, so their moment and levels are left out. Its PAW file is pslibrary's, regenerated with an added f projector that was set by agreement with VASP.", "The ground state's values with spin–orbit coupling are our DFT code's without it, plus the changes that VASP finds in r²SCAN, since our DFT code can't add it with our PAW files that hold 4f electrons in the core.", "r²SCAN can choose the wrong magnetic order, or give one to a crystal that really has none."], "caution": "The crystal's structure or ground state is in some doubt; see the notes after the results.", "values": {"gap_slope_with_pressure_meV_per_GPa": 35.8, "gap_slope_with_log_volume_eV": -2.17, "least_direct_gap_slope_with_log_volume_eV": -2.07, "log_moment_slope_with_log_volume": -0.09, "hydrostatic_bulk_modulus_GPa": 60.7}, "structure": {"cell": {"a": 5.139, "b": 7.79, "c": 8.068, "alpha": 62.44, "beta": 74.02, "gamma": 85.17}, "sites": [["Er", "2i", 0.0657, 0.2506, 0.5212], ["Cu", "1a", 0, 0, 0], ["Te", "2i", 0.4931, 0.726, 0.1545], ["S", "2i", 0.2581, 0.7466, 0.749], ["O", "2i", 0.1431, 0.7424, 0.9377], ["O", "2i", 0.1481, 0.5843, 0.7364], ["O", "2i", 0.176, 0.9226, 0.5923], ["O", "2i", 0.2517, 0.9275, 0.1588], ["O", "2i", 0.2507, 0.5581, 0.3902], ["O", "2i", 0.2709, 0.1874, 0.7534], ["O", "2i", 0.4446, 0.2603, 0.289]], "relaxed_in": "r²SCAN", "starting_structure": "a measured one from the Crystallography Open Database"}, "ground_state": {"method": "r²SCAN", "program": "our DFT code", "energy_above_hull_meV_per_atom": 0, "band_gap_eV": 1.66, "band_gap_with_spin_orbit_eV": 1.65, "magnetic_order_without_4f_moments": "antiferromagnetic"}, "notes_on_the_results": {"notes": ["With 2% less and more volume (steps of 0.02 in ln V), and the shape and atoms relaxed, in the same magnetic order, the pressure changes by +1.33 and −1.10 GPa, which is a bulk modulus of 60.7 GPa. Each 1% of volume changes a by 0.27%, b by 0.29% and c by 0.35%, and the angles too.", "The r²SCAN gap changes by +44 meV when squeezed and by −43 meV when stretched, so dE/d ln V is −2.17 eV and dE/dP is 35.8 meV per GPa.", "The least direct gap changes by +42 meV when squeezed and by −41 meV when stretched, so its dE/d ln V is −2.07 eV and its dE/dP is 34.1 meV per GPa.", "The integral of the spin density's size, which is 0.05 μB per atom, changes by +0.18% when squeezed and by −0.20% when stretched, so d ln m/d ln V is −0.09.", "The remaining notes are on the crystal's structure and ground state.", "Without a U, the gap in r²SCAN of a compound with moments on an open d shell can be several times too narrow."]}, "run_times": {"this_property": ["Our DFT code, r²SCAN relaxation in a fixed cell, 9 runs (42 atoms, 80 k-points, spin-polarised): from 2.5 min (4 steps) to 5.2 min (8 steps) on 16 vCPUs (AMD EPYC), summing to 37 min.", "Our DFT code, r²SCAN single point with band energies, 3 runs (42 atoms, 80 k-points, bands at 53 k-points, spin-polarised): 74 s to 1.9 min each on 16 vCPUs (AMD EPYC), summing to 4.7 min.", "Together these used 11 vCPU-hours."]}}